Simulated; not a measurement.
{"formula": "Sc2O3", "space_group": "Ia-3", "property": "point defect", "of": {"defect": "interstitial Al"}, "method": {"name": "HSE06 supercell at one k-point, with the atoms relaxed from where r²SCAN left them after a search in PBEsol, and corrected for its size, with r²SCAN's changes of energy in a larger supercell of 160 atoms", "program": "VASP 6.6.1, with our DFT code for the band gap and the permittivities, and pydefect 0.10.1 for the correction", "known_error": "This sort of defect wasn't checked systematically, but donors' levels deeper than 0.1 eV were 0.3 eV from measured ones on average, and anion vacancies' 0.5 eV; those tests had no larger supercell and no relaxation in the hybrid. This method failed a later check on impurities of many sorts, though it would have passed without the cases in Ge. It missed 11 of 52 measured levels, and we allowed at most a fifth. With each missed one put at a band edge, it was off by 17% of the gap on average, and a guess of mid-gap by 24%. That leaves out 54 more, which it hadn't settled or hadn't been run for. Of the 33 in hosts other than Ge it missed 2, and was off by 9%, against that guess's 24%."}, "notes": ["Each charge's spin was chosen at a k-point that splits degenerate levels, and in PBEsol unless another came close there, so a higher one may be the true one. Only its likeliest places were calculated, so a lower one may have been missed. Only the nearest neighbours are listed, so longer bonds may be left out.", "The remaining notes are on the crystal's structure and ground state.", "The gap in r²SCAN is typically 20 to 30% too narrow, by our tests."], "caution": "Some of these results are doubtful; see the notes after them.", "structure": {"cell": {"a": 9.836}, "sites": [["Sc", "8a", 0, 0, 0], ["Sc", "24d", 0.2859, 0, 0.25], ["O", "48e", 0.0955, 0.1415, 0.6312]], "relaxed_in": "r²SCAN", "starting_structure": "a measured one from the Crystallography Open Database"}, "values": {"host_band_gap_eV": 5.72, "stable_charges": [3, 1, 0, -1], "transition_levels": [{"charges": "+3/+1", "above_valence_band_eV": 4.59, "below_conduction_band_eV": 1.13}, {"charges": "+1/0", "above_valence_band_eV": 4.7, "below_conduction_band_eV": 1.02}, {"charges": "0/-1", "above_valence_band_eV": 5.25, "below_conduction_band_eV": 0.47}]}, "ground_state": {"method": "r²SCAN", "program": "our DFT code", "energy_above_hull_meV_per_atom": 0, "magnetic_order": "none"}, "notes_on_the_results": {"notes": ["Charges from +3 to −1 were calculated, in a supercell of 80 atoms whose images lie 9.8 Å apart. There, at one mean-value k-point, away from Γ, VASP relaxed 16 defect structures with PBEsol, and then, with r²SCAN, the best at each charge that the defect held. A relaxation stops, often at its first step in the second functional, once it is predicted to gain under 4 meV more in the first or 8 meV in the second, and that gain is counted. One that runs out of steps may have up to 50 meV left. The size correction (after Kumagai and Oba) uses a static permittivity of 15.6.", "VASP then relaxed the perfect cell and six of the defect's structures in HSE06, on the same lattice. The perfect cell's atoms moved by up to 0.01 Å, which gained 0.01 eV, and the defect's structures were given the same moves beforehand. The valence-band top is the perfect cell's highest level, moved by r²SCAN's step from its k-point to the true top. The gap of 5.72 eV is HSE06's by our DFT code on r²SCAN's structure, plus the 0.02 eV by which relaxing widened it at the cell's k-point.", "With r²SCAN, VASP also relaxed the states that are stable or nearly so in a larger supercell, of 160 atoms whose images lie 13.9 Å apart, and corrected them likewise. That changed their energies by +0.04 eV at +3, +0.01 eV at +2, +0.07 eV at +1, −0.01 eV at 0 and −0.06 eV at −1. HSE06 wasn't run in that cell, and its energies at those charges are given the same changes.", "As the Fermi level rises through the gap, the defect's charge goes from +3 to +1, then 0, then −1. (+3/+1) lies 4.59 eV above the valence-band top and 1.13 eV below the conduction-band bottom. It takes more than one electron at once (negative U), and there the charge +2 lies 0.28 eV higher. (+1/0) lies 4.70 eV above the valence-band top and 1.02 eV below the conduction-band bottom. (0/−1) lies 5.25 eV above the valence-band top and 0.47 eV below the conduction-band bottom.", "Counting from the valence-band top, the study from r²SCAN's energies, in HSE06's gap of 5.70 eV on r²SCAN's structure, has (+3/+1) at 4.42 eV; (+1/0) at 4.56 eV; (0/−1) at 5.07 eV.", "At a charge of +3, it has 6 O at 1.94 Å. At a charge of +1, it has 3 O at 1.80 Å, and one Sc atom has moved 0.8 Å away from it. At a charge of 0, with one unpaired electron and 63% of the atoms' spin on one Sc, it has 3 O at 1.81 Å, and one Sc atom has moved 0.9 Å away from it. At a charge of −1, it has 3 O at 1.81 Å, and one Sc atom has moved 0.9 Å away from it.", "The defect's own relaxation in HSE06 gained 0.02 eV at +3, 0.03 eV at +2, 0.01 eV at +1, 0.01 eV at 0 and 0.02 eV at −1.", "The following capture's numbers are only for information, and aren't settled, since one of its two states isn't counted as stable. At a charge of +1 the defect can capture a hole from the valence-band top, which frees 4.31 eV. The atoms then rearrange, by 27.8 amu^½ Å in mass-weighted distance, and give 1.52 eV to phonons, so the emission peaks at 2.79 eV. Of that relaxation, 0.35 eV is the correction for the cell's size, mostly for the ions' polarisation beyond it. The motion and its forces are only those within the cell. An atom moves by 1.5 Å or more, so that distance is too long if a like site lies nearer. By the forces that set off that motion, the phonons' mean energy is 60 meV, and so the Huang–Rhys factor is 25. That makes the band 0.71 eV wide at half its height in the cold, and 0.78 eV at 300 K. The two states' parabolas cross 1.3 eV up, which is the classical barrier to capture without light. Any error in HSE06's gap passes into these energies. This capture is at the level (+2/+1), 4.31 eV above the valence-band top and 1.41 eV below the conduction-band bottom. That isn't among the levels above, since the state at a charge of +2 misses being stable by 0.28 eV where it comes nearest. In that state, with one unpaired electron and 71% of the atoms' spin on three Sc, it has 6 O at 1.90 to 1.95 Å.", "HSE06 often makes so wide a gap too narrow, by a few tenths of an eV or, in the widest, by over 2 eV, so levels may lie further from one edge or both than is given, and one just inside the true gap may be missed.", "The functionals r²SCAN, HSE06 and DD-RSH-CAM agree that this defect can turn positive (a donor level) or negative (an acceptor level), and that it is stable at a charge of +3, +1, 0 and −1. A level counts here however deep it is, and needn't dope the crystal. Of the levels that can be compared, (0/−1) differs most: r²SCAN, HSE06 and DD-RSH-CAM put it 89%, 92% and 86% of the way up their gaps, and differ by 6% of the gap. These results aren't independent: each hybrid starts from r²SCAN's structures and spins and tries no other charge, and r²SCAN takes HSE06's band edges.", "Across a series of dopants between the atoms in this crystal, r²SCAN, HSE06 and DD-RSH-CAM mostly agree on the trend of the levels that all three give as values. Among 12 dopants, 86 pairs of those levels have the same charges and lie at least 5% of the gap apart in some functional, and all three put 81 of these pairs in the same order. That leaves out any level that one of them doesn't settle, on which they may agree less. On whether a dopant can turn positive, negative, both or neither anywhere in the gap, they agree for 13 of the 13 whose stable charges all three give.", "The remaining notes are on the crystal's structure and ground state.", "Only estimates put some other structures of this formula higher, so one may still be lower. They rest partly on a stored DFT result in ABINIT's r²SCAN, shifted by a fit to the scale of our DFT code's r²SCAN, and partly on a structure that a learned potential relaxed, and DFT didn't."]}, "run_times": {"this_property": ["Our DFT code, r²SCAN single point (40 atoms, 3×3×3 k-mesh): 9 s on 4 vCPUs (AMD EPYC).", "Our DFT code, HSE06 single point with band energies (40 atoms, 3×3×3 k-mesh, bands at 3 k-points): 2.1 min on 16 vCPUs (AMD EPYC).", "Our DFT code, r²SCAN single point with band energies (40 atoms, 4×4×4 k-mesh, bands at 4 k-points): 6 s on 16 vCPUs (AMD EPYC).", "Our DFT code, r²SCAN DFPT Γ-point phonons, permittivity and Born charges with their ground state (40 atoms, 3×3×3 k-mesh, further k-points of its own for the field's response): 77 s on 16 vCPUs (AMD EPYC).", "pydefect, finite-size charge corrections, 33 runs: 2 to 5 s each on 4 vCPUs, summing to 77 s.", "Its runs, timed or not, include those on the perfect crystal, and the semilocal search for the defect's structures."]}}